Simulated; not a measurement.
{"subject": "Diffusion of one Mo adatom on Pt(111) under 3% of biaxial tension", "series": ["Adatoms on Pt(111) under 3% of biaxial tension, in which the adatom changes", "Mo adatoms on Pt(111), under strain, in which the biaxial strain changes"], "substrate": "The cell has Pt₆₄ and one adatom, in 11.42 × 11.42 Å at 60°, and is 22.3 Å high. It was cut from the fcc crystal (a = 3.918 Å in PBEsol), with close-packed rows along x, and its lowest 32 atoms are held. The clean slab was relaxed in each semilocal method, also from one random shake, which found nothing lower by over 0.02 eV. No other reconstruction was tried, whatever the real face does.", "method": {"PBEsol": "Plane-wave PAW in the DFT code, with a cutoff of 420 eV (the middle of a smooth one), 3 × 3 k-points centred on Γ, Gaussian smearing of 0.15 eV extrapolated to zero, and a dipole correction. Sites and saddles were run without spin, unless a test of each found a lower magnetic state. Each site and saddle is converged to 0.03 eV/Å on DFT's own forces, and each saddle's DFT curvature along its path is negative or nearly zero, unless a doubt says otherwise. Forces had an SCF tolerance of 1e-6 eV an atom, which is looser than the default. Each energy had the default, and the program's search for lower electronic states. In a magnetic slab that search keeps the order of the slab's moments.", "r²SCAN+rVV10": "Converged in the same way at its own lattice constant (+0.2%), with a cutoff of 570 eV. Its points began at PBEsol's, and it had no search of its own for other sites or paths.", "RPBE": "Converged in the same way at its own lattice constant (+1.9%), with a cutoff of 420 eV. Its points began at PBEsol's, and it had no search of its own for other sites or paths.", "search": "The learned potential PET-MAD-S v1.6.0 and then PET-OMAD-S v1.0.0, corrected to this case's 26 PBEsol points, proposed the structures. From 6 unlike places it found 2 sites and traced 2 paths between sites, and 4 exchanges with one surface atom, of which DFT followed the lowest if it came within about 0.6 eV of the hops. Every energy here is DFT's, but which sites a saddle joins, and the stability of each point in other directions, rest on that corrected potential.", "left_out": "The energies have no zero-point or thermal part, and no spin–orbit coupling. The cell is neutral, and the surface has no defects but those named."}, "known_errors": ["No measurement on a strained, capped, alloyed or partly covered metal was compared. Against 87 measured barriers on flat faces, mostly of metals, r²SCAN+rVV10's median error is 26% (0.08 eV), more often too high than too low, which misses our mark of 20%. Between cases that share an adatom or a substrate and differ by over 0.1 eV, it has the right order in 169 of 186 pairs, with a mean error of 47% of the mean difference. The measurements have errors too, and those of different laboratories sometimes differ severalfold. On the 67 that all three have, the median errors are 25% in r²SCAN+rVV10, 26% in PBEsol and 19% in RPBE.", "Against 26 measured adsorption energies of metal atoms, nearly all on metals, r²SCAN+rVV10's median error is 26% (0.53 eV; always guessing the measured median gives 15%), and it binds too strongly in 21. That misses our mark of 10%.", "A harder search from other starts, begun on another potential, was made for 24 random cases of this sort. It changed none of 31 barriers by over 0.03 eV, and 2 more had a value in only one of the searches. Rearranged structures are only met by chance, and it met one over 0.1 eV below the usual search's lowest in 1 of those cases. In one its lowest site was 1.6 eV (20%) higher.", "In 15 random cases on flat metals, two more layers with a finer k-mesh and more vacuum changed barriers by a mean of 0.01 eV (2% of their mean size) and at most 0.03 eV, and adsorption energies by a mean of 0.04 eV (1% or less of their mean size) and at most 0.14 eV. In 1 case the larger cell gave no barrier. In one more the two cells' lowest sites were unlike structures, 2.8 eV apart.", "In 11 random cases on flat metals, a wider cell changed barriers by a mean of 0.01 eV (3% of their mean size) and at most 0.07 eV, and adsorption energies by a mean of 0.04 eV (1% of their mean size) and at most 0.11 eV. In one more the two cells' lowest sites were unlike structures, 1.1 eV apart."], "meanings": "An adsorption energy is from the clean slab and the free atom, and is negative where the atom binds. A barrier for hopping is the highest saddle on the lowest route that was found from the adatom's lowest site to a copy of it, less that site's energy. A structure counts as rearranged, and not as a site, if an atom of the slab has left its place, or if the adatom lies over 2 Å below where it would touch the slab from above (by covalent radii).", "doubts": ["Some of these results are doubtful; see the notes after them."], "energies_eV": {"barrier for hopping, in the easiest direction": {"PBEsol": 0.667, "r²SCAN+rVV10": 0.662, "RPBE": 0.59}, "adsorption energy": {"PBEsol": -6.149, "r²SCAN+rVV10": -5.088, "RPBE": -4.889}, "energy after an exchange, from the adatom's lowest site": {"PBEsol": -1.208}}, "not_found": ["The barrier for exchange with a surface atom isn't given in PBEsol, r²SCAN+rVV10 and RPBE. Its saddle lies 0.30, 0.22 and 0.10 eV above the lowest site, but it begins at another site, and in PBEsol the lowest way to there that was traced takes about 0.66 eV."], "agreement_between_methods": ["The barrier for hopping spans 0.077 eV among these 3 methods, or 12% of their mean size.", "The adsorption energy spans 1.260 eV among these 3 methods, or 23% of their mean size.", "They agree on the sign of each energy that more than one of them gives."], "rates_per_second": {"about": "At 25, 100, 250 and 400 °C, for crossing one copy of that saddle from the site that its barrier counts from, by transition-state theory with no tunnelling or recrossing. Every method takes PBEsol's prefactors, which treat the adatom alone, on a held slab, as a quantum harmonic oscillator. The prefactors haven't been checked against measurements, and an error of 0.1 eV in a barrier changes a rate 49-fold at 25 °C and 5.6-fold at 400 °C.", "hopping, in the easiest direction": {"prefactor": "5.7e12, 5.7e12, 5.6e12, 5.6e12 (from vibrations of 6.0, 6.0 and 6.6 THz at the site, and 6.5 and 6.6 THz across the saddle)", "PBEsol": "3.0e1, 5.5e3, 2.1e6, 5.7e7", "r²SCAN+rVV10": "3.7e1, 6.5e3, 2.3e6, 6.2e7", "RPBE": "6.1e2, 6.1e4, 1.2e7, 2.1e8", "fastest_over_slowest": "20, 11, 5.5, 3.8"}}, "routes_in_PBEsol": {"barrier for hopping, in the easiest direction": "Routes of this height span the whole plane. On the corrected potential one of them has 2 moves, of 1.7 and 1.7 Å, and advances by (1.4, 2.5) Å."}, "sites_and_saddles_in_PBEsol": {"lowest site": {"place": "an fcc hollow (above no atom of the second layer)", "nearest_neighbours_A": "3 Pt at 2.32", "height_over_the_clean_slab's_outermost_atom_A": 1.39, "most_displaced_atom_of_the_slab": "Pt, by 0.32 Å", "adatom's_Bader_charge_e": 0.99, "adatom's_Hirshfeld_moment_muB": 0.0, "change_in_the_work_function_eV": -0.75, "atoms_around_the_adatom_A": "Mo 0.00 0.00 0.00; Pt -1.69 -0.97 -1.27; Pt 1.69 -0.97 -1.27; Pt 0.00 1.95 -1.27; Pt -2.87 1.66 -1.36; Pt 0.00 -3.32 -1.36; Pt 2.87 1.66 -1.36; Pt 0.00 -1.61 -3.47; Pt 1.39 0.80 -3.47; Pt -1.39 0.80 -3.47"}, "saddle of the hop": {"energy_over_the_lowest_site_eV": 0.667, "place": "a bridge", "nearest_neighbours_A": "2 Pt at 2.30, 1 Pt at 2.63, 1 Pt at 2.67", "height_over_the_clean_slab's_outermost_atom_A": 1.46, "most_displaced_atom_of_the_slab": "Pt, by 0.39 Å", "adatom's_Bader_charge_e": 0.97, "adatom's_Hirshfeld_moment_muB": 0.0, "change_in_the_work_function_eV": -0.78, "adatom's_rough_share_of_the_motion_along_the_path": 0.72, "atoms_around_the_adatom_A": "Mo 0.00 0.00 0.00; Pt 0.88 1.58 -1.41; Pt -0.93 -1.55 -1.41; Pt 2.00 -1.15 -1.25; Pt -2.03 1.17 -1.27; Pt -0.73 0.42 -3.54; Pt 3.60 1.30 -1.44; Pt 0.68 -3.77 -1.44; Pt -0.79 3.81 -1.46; Pt -3.69 -1.22 -1.46; Pt 0.65 -2.01 -3.61; Pt 2.07 0.45 -3.61"}, "saddle of the exchange, whose barrier isn't given": {"energy_over_the_lowest_site_eV": 0.297, "nearest_neighbours_A": "3 Pt at 2.30, 1 Pt at 2.52", "height_over_the_clean_slab's_outermost_atom_A": 0.49, "most_displaced_atom_of_the_slab": "Pt, by 0.66 Å", "adatom's_Bader_charge_e": 1.14, "adatom's_Hirshfeld_moment_muB": 0.0, "change_in_the_work_function_eV": -0.22, "adatom's_rough_share_of_the_motion_along_the_path": 0.56, "atoms_around_the_adatom_A": "Mo 0.00 0.00 0.00; Pt -1.98 1.14 -0.31; Pt 0.00 -2.28 -0.31; Pt 1.98 1.14 -0.31; Pt 0.00 0.00 -2.52; Pt 0.00 3.26 -0.45; Pt -2.82 -1.63 -0.44; Pt 2.82 -1.63 -0.44; Pt -1.41 2.45 -2.65; Pt -2.83 0.00 -2.65; Pt 1.42 2.45 -2.65; Pt -1.41 -2.45 -2.65; Pt 2.83 0.00 -2.65; Pt 1.41 -2.45 -2.65"}, "end of the exchange": {"energy_over_the_lowest_site_eV": -1.208, "nearest_neighbours_A": "1 Pt at 2.36, 1 Pt at 2.59, 2 Pt at 2.60, 2 Pt at 2.67, 2 Pt at 2.80", "height_over_the_clean_slab's_outermost_atom_A": -0.03, "most_displaced_atom_of_the_slab": "Pt, by 2.19 Å, with its neighbours 1 Mo at 2.36, 2 Pt at 2.56 Å", "place": "in the place of the atom that it pushed out", "adatom's_Bader_charge_e": 1.26, "adatom's_Hirshfeld_moment_muB": 0.0, "change_in_the_work_function_eV": -0.32, "atoms_around_the_adatom_A": "Mo 0.00 0.00 0.00; Pt 0.00 -1.67 1.67; Pt 0.00 1.41 -2.17; Pt 1.40 2.19 0.05; Pt -1.40 2.19 0.05; Pt 1.37 -1.04 -2.04; Pt -1.37 -1.04 -2.04; Pt 2.79 -0.22 0.07; Pt -2.79 -0.22 0.07; Pt 1.64 -2.83 0.08; Pt -1.64 -2.83 0.08; Pt 2.85 1.41 -2.15; Pt -2.85 1.41 -2.15; Pt 0.00 -3.50 -2.09"}, "other site 1": {"energy_over_the_lowest_site_eV": 0.086, "place": "an hcp hollow (above an atom of the second layer)", "nearest_neighbours_A": "3 Pt at 2.32", "height_over_the_clean_slab's_outermost_atom_A": 1.26, "most_displaced_atom_of_the_slab": "Pt, by 0.37 Å", "adatom's_Bader_charge_e": 1.02, "adatom's_Hirshfeld_moment_muB": 0.0, "change_in_the_work_function_eV": -0.71, "atoms_around_the_adatom_A": "Mo 0.00 0.00 0.00; Pt 1.74 1.00 -1.17; Pt -1.74 1.00 -1.17; Pt 0.00 -2.01 -1.17; Pt 0.00 0.00 -3.26; Pt 0.00 3.29 -1.24; Pt 2.85 -1.64 -1.24; Pt -2.85 -1.64 -1.24"}}, "clean_surface": {"work_function_eV": {"PBEsol": 5.74, "r²SCAN+rVV10": 5.69, "RPBE": 5.46}, "top_layer's_d_band_centre_from_the_Fermi_level_eV": {"PBEsol": {"Pt": -2.2}}, "largest_Hirshfeld_moment_of_an_atom_muB": {"PBEsol": 0.0, "r²SCAN+rVV10": 0.39, "RPBE": 0.0}}, "free_atom": {"moment_muB": {"PBEsol": 6.0, "r²SCAN+rVV10": 6.0, "RPBE": 6.0}}, "notes_on_the_results": {"doubts": ["For the clean slab, the program warned in RPBE that it couldn't rule out a lower magnetic state.", "The clean slab is magnetic in r²SCAN+rVV10 (up to 0.39 μB on an atom), but not in PBEsol and RPBE. That magnetism may be an error of the functional, which its values then carry."]}, "run_times": ["r²SCAN+rVV10 relaxation of a bulk metal in the DFT code (1 atoms): 10 s on 8 vCPUs (AMD EPYC).", "r²SCAN+rVV10 relaxation of a clean slab (64 atoms): 1,389 s on 16 vCPUs (AMD EPYC).", "PBEsol relaxation of a bulk metal in the DFT code (1 atoms): 7 s on 8 vCPUs (AMD EPYC).", "PBEsol relaxation of a clean slab, 2 runs (64 atoms): 61 to 450 s each on 16 vCPUs (AMD EPYC 9755).", "search for sites and paths on the learned potential PET-MAD-S v1.6.0 (65 atoms): 259 s on 8 vCPUs (AMD EPYC).", "PBEsol single points that steer the search in the DFT code, 6 runs (65 atoms): 10 to 19 s each on one H100.", "search for sites and paths on the learned potential PET-OMAD-S v1.0.0, corrected to the DFT points so far, 3 runs (65 atoms): 126 to 222 s each on 8 vCPUs (AMD EPYC, Intel Xeon).", "PBEsol points that settle a minimum, and its search for lower states, in the DFT code, 4 runs (65 atoms): 27 to 39 s each on one H100.", "PBEsol points that settle a saddle, and its search for lower states, in the DFT code, 2 runs (65 atoms): 39 to 54 s each on one H100.", "PBEsol single point of a clean slab, with the search for lower states, in the DFT code (64 atoms): 286 s on 16 vCPUs (AMD EPYC).", "PBEsol states of a free atom in the DFT code (1 atoms): 10 s on 8 vCPUs (AMD EPYC).", "PBEsol single points for the adatom's vibrations in the DFT code, 2 runs (65 atoms): 19 to 20 s each on one H100.", "r²SCAN+rVV10 single point of a clean slab, with the search for lower states, in the DFT code (64 atoms): 1,028 s on 16 vCPUs (AMD EPYC 9755).", "r²SCAN+rVV10 states of a free atom in the DFT code (1 atoms): 34 s on 8 vCPUs (AMD EPYC).", "r²SCAN+rVV10 points that settle a minimum, and its search for lower states, in the DFT code, 2 runs (65 atoms): 58 to 62 s each on one H100.", "r²SCAN+rVV10 points that settle a saddle, and its search for lower states, in the DFT code, 2 runs (65 atoms): 57 to 76 s each on one H100.", "RPBE relaxation of a bulk metal in the DFT code (1 atoms): 8 s on 8 vCPUs (AMD EPYC).", "RPBE relaxation of a clean slab, 2 runs (64 atoms): 93 to 1,305 s each on 16 vCPUs (AMD EPYC 9755, Intel Xeon).", "RPBE single point of a clean slab, with the search for lower states, in the DFT code (64 atoms): 1,497 s on 16 vCPUs (Intel Xeon 6975P-C).", "RPBE states of a free atom in the DFT code (1 atoms): 9 s on 8 vCPUs (AMD EPYC).", "RPBE points that settle a minimum, and its search for lower states, in the DFT code, 2 runs (65 atoms): 33 to 36 s each on one H100.", "RPBE points that settle a saddle, and its search for lower states, in the DFT code, 2 runs (65 atoms): 35 to 37 s each on one H100."]}